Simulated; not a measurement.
{"material": "amorphous Sn₅₆Al₃₁Mg₁₃ oxide", "family": "amorphous oxide semiconductors", "design": {"base": "Sn", "second": "Al", "second_percent": 31, "third": "Mg", "third_percent": 13, "fourth": null, "fourth_percent": 0}, "nominal_atomic_percent": {"Al": 11.42, "Mg": 4.79, "O": 63.17, "Sn": 20.63}, "method": "One cell of this glass, which learned potentials quenched from the melt and DFT then relaxed. One cell's values scatter about the glass's. Springs kept the hot anions from pairing. So fast a quench leaves more disorder than a real glass has, and the composition may really crystallise or unmix. VASP then calculated the cells in r²SCAN+rVV10 at one k-point, without spin. A cell counts as relaxed if no force is over 0.15 eV/Å. A learned potential proposes how the ions follow a strain or a field, and directions in which it slides are pinned. That can leave one cell's modulus a fifth too high. The moduli are Voigt's averages, an upper bound. Neighbours are counted within 1.32 times the cation's usual distance to its three nearest anions, and their means are over the cations. The mean bond length averages each kind of bond's median. The formation energy is from the elements' crystals and molecules, whose runs had their own cutoff and k-meshes, with no correction. The electrons' responses are plain r²SCAN's. The spectrum is of independent electrons on a finer mesh, with the empty bands raised by HSE06's shift. Tauc's line is fitted where α is 30,000 to 200,000 per cm, and no gap is given where it ends well below the cells' lowest transitions. The index is at 633 nm, from ε∞ in a finite field, with that spectrum's dispersion.", "check_against_measurements": {"summary": "Against measurements on dense films and bulk glasses of oxides and oxynitrides, this method's mean error, and its root-mean-square error in a change, were: density 1% low and 5% (45 cases); Young's modulus 18% low and 21% (29 cases); index 1% high and 3% (34 cases); dielectric constant κ 3% low and 37% (76 cases); Tauc gap 13% low and 23% (31 cases, and 1 with no value). Over amorphous materials of all sorts, they were 1% high and 2% for 50 bond lengths, and 1% high and 13% for 53 coordination numbers. No formation energy or thermal conductivity was compared.", "properties": {"density": {"bar": "met", "least_change_taken_as_resolved": "12%"}, "Young's modulus": {"bar": "missed, with an error in a change of 21% (23% among films), against a bar of 11% and 64% for predicting no change", "least_change_taken_as_resolved": "26%"}, "refractive index": {"bar": "missed, with an error in a change of 4.1% among films, against a bar of 3.5% and 19% for predicting no change", "least_change_taken_as_resolved": "7%"}, "dielectric constant κ": {"bar": "missed, with an error in a change of 37% (45% among films), against a bar of 15% and 90% for predicting no change", "least_change_taken_as_resolved": "57%"}, "mean bond length": {"bar": "missed, with an error in a change of 2.7% among films, against a bar of 2% and 22% for predicting no change", "least_change_taken_as_resolved": "4%"}, "mean coordination number": {"bar": "missed, with an error in a change of 13% (15% among films), against a bar of 10% and 69% for predicting no change", "least_change_taken_as_resolved": "17%"}}}, "atoms_in_the_cell": {"Al": 12, "Mg": 5, "O": 65, "Sn": 21}, "density_g_per_cm3": 5.386, "youngs_modulus_gpa": 148.927, "mean_coordination": 5.342, "mean_bond_length_angstrom": 1.98, "formation_energy_ev_per_atom": -2.293, "static_dielectric_constant": 12.543, "refractive_index": 1.925, "bulk_modulus_gpa": 120.502, "shear_modulus_gpa": 57.544, "electronic_dielectric_constant": 3.576, "hse06_gap_between_levels_at_gamma_ev": 2.952, "failures": [], "structure_from_the_learned_potential": {"cubic_cell_side_angstrom": 10.721, "positions_angstrom": {"Al": [[6.358, 8.664, 1.462], [1.522, 7.205, 4.434], [0.355, 5.897, 7.136], [6.403, 7.318, 6.781], [5.73, 0.917, 5.736], [9.822, 3.15, 8.362], [7.962, 10.538, 0.071], [7.851, 2.37, 6.474], [5.271, 3.696, 0.549], [6.749, 3.563, 3.674], [5.843, 1.218, 1.826], [3.725, 7.797, 1.147]], "Mg": [[8.466, 2.986, 0.879], [0.566, 6.642, 1.216], [2.234, 1.004, 8.71], [4.83, 4.932, 5.98], [7.942, 5.824, 1.207]], "O": [[3.935, 4.841, 0.246], [2.925, 8.304, 4.44], [7.981, 6.3, 9.895], [9.527, 6.584, 2.218], [9.736, 3.819, 10.044], [7.998, 8.644, 0.475], [6.081, 5.058, 4.435], [1.332, 1.148, 1.2], [6.865, 7.109, 2.159], [6.331, 1.648, 7.277], [2.256, 2.204, 4.894], [1.851, 0.015, 3.738], [3.481, 8.047, 8.487], [4.522, 0.947, 2.959], [1.856, 8.974, 6.734], [9.758, 9.819, 6.43], [3.368, 4.07, 7.083], [1.137, 0.711, 7.03], [7.75, 1.583, 10.349], [2.49, 3.049, 2.329], [5.291, 3.57, 9.19], [5.966, 5.782, 7.58], [3.214, 9.475, 1.579], [5.289, 3.523, 2.391], [0.529, 8.722, 2.022], [2.348, 2.785, 9.662], [4.161, 0.403, 8.837], [6.596, 10.271, 9.501], [5.152, 8.215, 0.18], [9.206, 9.925, 9.42], [10.265, 0.912, 4.289], [7.429, 0.762, 5.255], [5.566, 8.827, 7.317], [0.243, 4.106, 7.226], [6.94, 4.281, 0.287], [8.019, 7.817, 7.473], [8.089, 3.364, 4.998], [1.556, 6.069, 5.824], [4.779, 6.982, 5.696], [8.125, 3.751, 7.824], [9.617, 6.069, 5.675], [9.148, 10.64, 1.634], [2.313, 7.383, 0.27], [8.514, 9.226, 3.824], [9.289, 1.784, 7.245], [6.563, 10.423, 1.411], [1.491, 9.885, 9.578], [5.458, 2.545, 4.976], [4.129, 6.539, 2.344], [10.575, 7.426, 7.861], [4.447, 10.411, 5.438], [10.579, 7.654, 10.387], [10.226, 2.754, 1.852], [7.271, 1.947, 2.67], [1.755, 5.838, 8.577], [0.154, 8.319, 4.675], [7.179, 7.46, 5.17], [5.315, 8.795, 3.048], [1.452, 6.274, 2.98], [0.115, 1.719, 9.255], [3.355, 4.592, 4.367], [0.329, 3.803, 4.26], [8.078, 4.422, 2.665], [5.143, 1.917, 0.386], [1.276, 4.824, 0.73]], "Sn": [[3.705, 9.93, 3.513], [1.401, 9.967, 0.847], [5.71, 6.886, 3.775], [5.936, 1.497, 9.263], [3.902, 2.722, 3.753], [9.044, 8.082, 5.637], [1.548, 7.797, 9.136], [2.758, 5.051, 2.109], [9.333, 4.787, 4.157], [0.824, 10.192, 5.42], [3.172, 4.461, 9.069], [0.678, 2.964, 0.167], [10.178, 0.237, 8.06], [6.98, 4.83, 8.994], [1.812, 4.01, 5.718], [3.735, 8.585, 6.386], [0.863, 1.975, 3.173], [4.926, 9.276, 9.185], [9.292, 8.563, 2.096], [8.45, 0.52, 3.533], [8.981, 7.881, 9.241]]}}, "structure_relaxed_by_dft": {"cubic_cell_side_angstrom": 10.704, "positions_angstrom": {"Al": [[6.353, 8.655, 1.454], [1.514, 7.197, 4.427], [0.341, 5.892, 7.11], [6.384, 7.311, 6.775], [5.735, 0.905, 5.727], [9.797, 3.152, 8.34], [7.971, 10.521, 0.076], [7.848, 2.379, 6.433], [5.262, 3.678, 0.549], [6.752, 3.555, 3.666], [5.84, 1.224, 1.83], [3.715, 7.795, 1.164]], "Mg": [[8.442, 2.981, 0.886], [0.564, 6.616, 1.231], [2.231, 1.004, 8.695], [4.815, 4.935, 5.974], [7.916, 5.809, 1.193]], "O": [[3.929, 4.818, 0.255], [2.915, 8.294, 4.424], [7.941, 6.302, 9.88], [9.516, 6.53, 2.279], [9.701, 3.821, 10.02], [7.994, 8.621, 0.482], [6.076, 5.048, 4.43], [1.341, 1.169, 1.202], [6.885, 7.114, 2.172], [6.336, 1.644, 7.261], [2.252, 2.194, 4.895], [1.839, 0.02, 3.717], [3.462, 8.039, 8.481], [4.519, 0.946, 2.955], [1.849, 8.973, 6.716], [9.732, 9.808, 6.424], [3.368, 4.048, 7.069], [1.136, 0.721, 7.018], [7.752, 1.576, 10.321], [2.502, 3.048, 2.334], [5.274, 3.561, 9.171], [5.932, 5.785, 7.587], [3.179, 9.472, 1.554], [5.297, 3.49, 2.385], [0.527, 8.677, 2.025], [2.34, 2.784, 9.642], [4.151, 0.402, 8.823], [6.586, 10.239, 9.501], [5.138, 8.206, 0.188], [9.191, 9.91, 9.415], [10.251, 0.914, 4.28], [7.433, 0.769, 5.237], [5.554, 8.823, 7.312], [0.244, 4.101, 7.215], [6.924, 4.269, 0.278], [8.0, 7.805, 7.464], [8.113, 3.374, 4.96], [1.556, 6.066, 5.815], [4.767, 6.979, 5.69], [8.113, 3.769, 7.778], [9.604, 6.069, 5.658], [9.174, 10.613, 1.617], [2.318, 7.322, 0.286], [8.489, 9.216, 3.819], [9.26, 1.777, 7.246], [6.582, 10.411, 1.431], [1.473, 9.857, 9.575], [5.48, 2.532, 4.958], [4.13, 6.521, 2.339], [10.558, 7.41, 7.863], [4.446, 10.393, 5.422], [10.545, 7.618, 10.395], [10.194, 2.747, 1.856], [7.276, 1.945, 2.654], [1.763, 5.822, 8.559], [0.144, 8.311, 4.658], [7.157, 7.461, 5.162], [5.275, 8.77, 3.007], [1.454, 6.249, 2.984], [0.113, 1.719, 9.247], [3.365, 4.584, 4.378], [0.333, 3.811, 4.243], [8.053, 4.408, 2.625], [5.145, 1.899, 0.378], [1.255, 4.802, 0.744]], "Sn": [[3.686, 9.921, 3.494], [1.351, 9.972, 0.861], [5.698, 6.873, 3.769], [5.937, 1.486, 9.239], [3.905, 2.717, 3.763], [9.023, 8.078, 5.632], [1.539, 7.763, 9.15], [2.759, 5.043, 2.092], [9.335, 4.83, 4.081], [0.817, 10.188, 5.409], [3.183, 4.449, 9.051], [0.662, 2.96, 0.16], [10.165, 0.237, 8.052], [6.97, 4.816, 8.972], [1.81, 4.006, 5.711], [3.723, 8.58, 6.371], [0.864, 1.993, 3.172], [4.907, 9.261, 9.175], [9.272, 8.526, 2.112], [8.449, 0.522, 3.512], [8.96, 7.872, 9.232]]}}, "run_times": ["melt and quench on the learned potential PET-MAD-S 1.6 (with VASP's single points, to correct its pressure), 6 runs (98 to 103 atoms): 2,832 to 5,328 s each on 16 vCPUs (AMD EPYC, Intel Xeon).", "r²SCAN+rVV10 relaxation in VASP, 6 runs (98 to 103 atoms): 426 to 1,554 s each on 16 vCPUs (AMD EPYC, Intel Xeon).", "r²SCAN response to a field in VASP, 4 runs (98 to 103 atoms): 1,098 to 2,413 s each on 16 vCPUs (AMD EPYC, Intel Xeon).", "r²SCAN+rVV10 force constants in VASP, 4 runs (98 to 103 atoms): 693 to 1,001 s each on 16 vCPUs (AMD EPYC).", "r²SCAN+rVV10 elastic constants in VASP, 6 runs (98 to 103 atoms): 1,275 to 1,619 s each on 16 vCPUs (AMD EPYC, Intel Xeon).", "HSE06 levels in VASP, 4 runs (98 to 103 atoms): 177 to 255 s each on 16 vCPUs (AMD EPYC, Intel Xeon).", "r²SCAN optical spectrum in VASP, 4 runs (98 to 103 atoms): 958 to 1,562 s each on 16 vCPUs (AMD EPYC, Intel Xeon)."]}